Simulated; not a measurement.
{"formula": "FeV2S4", "space_group": "C2/m", "property": "surface energy and work function", "of": {"face": "(2 0 -1)", "termination": "S, with VS at 0.38 Å beneath it as cut"}, "method": {"name": "r²SCAN on a slab", "program": "dft", "known_error": "In our r²SCAN tests on four faces of Fe and Ni, work functions were 0.25 to 1.0 eV too low, and Fe's mean surface energy matched measurement; other magnets' are untested."}, "notes": ["The slab was started in the crystal's magnetic order, and no other was tried at the face.", "The surface stress is rough: in our test on one face of a metal, it went from 0.8 to 1.9 N/m with the mesh and the thickness.", "The moments are sizes, for each element's outermost atoms, however deep those lie. Each is within a sphere whose radius is about 0.4 of its atom's shortest bond, so a change in that bond at the face changes the value by that alone.", "The cut breaks 8.9 V–S (2.47 Å) bonds per nm², for the two new faces together.", "The slab is bare and stoichiometric. A learned potential (PET-OMat) chose its cut and starting positions, from which r²SCAN relaxed it. A reconstruction may have been missed, and no other thickness was tried.", "The remaining notes are on the crystal's structure and ground state.", "r²SCAN can give a metal moments that are too large, or that the real one lacks, and can choose the wrong order."], "caution": "The crystal's structure or ground state is in some doubt; see the notes after the results.", "structure": {"cell": {"a": 12.675, "b": 3.466, "c": 5.897, "beta": 115.96}, "sites": [["Fe", "2a", 0, 0, 0], ["V", "4i", 0.2594, 0, 0.2923], ["S", "4i", 0.119, 0, 0.454], ["S", "4i", 0.3621, 0, 0.0195]], "relaxed_in": "r²SCAN", "starting_structure": "a calculated one from the Materials Project", "slab": {"atoms": 14, "thickness_A": 10.3, "surface_cell": {"a": 3.47, "b": 6.72, "gamma": 75.1}}}, "values": {"surface_energy_J_per_m2": 0.42, "work_function_eV": 5.06, "tensile_surface_stress_averaged_over_directions_N_per_m": 1.5, "outer_atoms_move_out_from_slab_middle_A": {"S": 0.09}, "moment_within_spheres_of_topmost_atoms_μB": {"V": 1.53, "Fe": 3.47}, "their_moment_within_spheres_in_the_crystal_μB": {"V": 1.63, "Fe": 3.34}}, "ground_state": {"method": "r²SCAN", "program": "dft", "energy_above_hull_meV_per_atom": 26, "magnetic_order": "ferrimagnetic"}, "notes_on_the_results": {"notes": ["The remaining notes are on the crystal's structure and ground state.", "The ground state's bands, in r²SCAN, touch or overlap only slightly, and that functional can close a real gap."]}, "run_times": {"this_property": ["The learned potential PET-OMat, first guess at the structure, which DFT may not use (7 atoms): 11 s on 4 vCPUs (Intel Xeon).", "The learned potential PET-OMat, screening and relaxations of candidate slabs, 3 runs (at most 96 atoms): from 36 s (1 face) to 2.3 min (15 faces) on 16 vCPUs, summing to 3.6 min.", "r²SCAN relaxation in a fixed cell, 3 runs (spin-polarised, cell with vacuum): from 38 s (14 atoms, 66 k-points, 5 steps) to 1.9 min (28 atoms, 42 k-points, 7 steps) on 16 vCPUs (AMD EPYC), summing to 4.2 min.", "r²SCAN single point, 6 runs (spin-polarised): from 35 s (14 atoms, 144 k-points, cell with vacuum) to 2.1 min (28 atoms, 90 k-points, cell with vacuum) on 16 vCPUs (AMD EPYC), summing to 7.5 min.", "Together these used 4.1 vCPU-hours.", "These runs were for 3 cuts of its faces together."]}}